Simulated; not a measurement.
{"formula": "BaPuO3", "space_group": "Pnma", "property": "relaxed structure and formation energy", "method": {"name": "r²SCAN", "program": "dft", "known_error": "On compounds of Pa to Cm in our tests, with or without rVV10, it missed over 50 measured formation enthalpies by 0.07 to 0.08 eV per atom and 147 volumes by 2.2% on average."}, "notes": ["A learned potential took the relaxation's first steps, and DFT finished it. No distortion of lower symmetry was looked for, except any that an order of spins or orbitals brings, so the crystal may be unstable against one.", "The values with spin–orbit coupling rest on a further run, with no atom moved and the spins started along c. All the others leave it out. With Pa to Cm we haven't tested the coupling's effect on the formation energy against measurement, and it can differ much between functionals and between programs.", "The hull is built from a list of measured and predicted phases of these elements, in the same method. Most of those were relaxed by a learned potential and then loosely by DFT, which in a few left the potential's cell as it was.", "In our tests the cohesive energies of Th to Cm missed by up to 1 eV per atom.", "The density takes Pu's mass number as 244.", "A label such as O1 counts that element's sites, in the structure's order.", "The formation energy is relative to bcc Ba, distorted δ-Pu (not its usual form, antiferromagnetic in r²SCAN, unlike the real metal) and O₂ molecules.", "A partly filled 5f shell has several states in r²SCAN, and a calculation can end in one that is up to 0.1 eV per atom above the lowest, with another gap and another ranking of the magnetic orders.", "The moments on plutonium are the spins alone, without the orbital moment, which opposes the spin and is usually as large or larger. The real moments on plutonium, and their order, may be quite different, or they may vanish.", "Plutonium has no stable isotope, so this crystal is radioactive.", "r²SCAN can choose the wrong magnetic order, or give one to a crystal that really has none."], "caution": "Some of these results are doubtful; see the notes after them.", "structure": {"cell": {"a": 6.188, "b": 8.759, "c": 6.216}, "sites": [["Ba", "4c", 0.0169, 0.25, 0.4905], ["Pu", "4a", 0, 0, 0], ["O", "4c", 0.4846, 0.25, 0.5722], ["O", "8d", 0.2323, 0.5428, 0.731]], "relaxed_in": "r²SCAN", "before_relaxation": {"source": "a measured one from the Crystallography Open Database", "space_group": "Pnma", "cell": {"a": 6.193, "b": 8.744, "c": 6.219}, "sites": [["Ba", "4c", 0.0134, 0.25, 0.497], ["Pu", "4a", 0, 0, 0], ["O", "4c", 0.4884, 0.25, 0.5703], ["O", "8d", 0.2281, 0.5368, 0.7275]]}}, "values": {"formation_energy_eV_per_atom": -3.34, "energy_above_hull_meV_per_atom": 0, "cohesive_energy_eV_per_atom": 6.1, "band_gap_eV": 0.78, "gap_is_direct": true, "least_direct_gap_eV": 0.78, "density_g_per_cm3": 8.47, "volume_Å3_per_atom": 16.85, "magnetic_order": "ferromagnetic", "kind_of_order_is_decided_in_this_method": false, "net_moment_μB_per_formula_unit": 4.0, "formation_energy_with_spin_orbit_eV_per_atom": -3.372, "band_gap_with_spin_orbit_eV": 0.73, "dimensions_of_bonding": 3, "is_polar": false, "nearest_neighbours_Å": {"Pu–O": 2.22, "Ba–O": 2.73}, "neighbours": {"Ba": "9 O at 2.73 to 3.33 Å [3 more O at 3.50 to 3.56 Å]", "Pu": "6 O (2 at 2.22 and 4 at 2.24 Å) [PuO₆ octahedron]", "O1": "2 Pu at 2.24 Å (156° apart) and 3 Ba (1 at 2.73, 1 at 2.94 and 1 at 3.33 Å)", "O2": "2 Pu at 2.22 and 2.24 Å (159° apart) and 3 Ba (1 at 2.75, 1 at 2.88 and 1 at 3.25 Å)"}, "shortest_distances_of_other_pairs_Å": {"Ba–Pu": 3.71}, "lowest_mixture_of_other_formulas": [{"formula": "Ba3Pu2O7", "space_group": "Cmcm", "share_of_atoms": 0.8, "formation_energy_eV_per_atom": -3.249, "structure_is_by_analogy": true}, {"formula": "PuO2", "space_group": "Fm-3m", "share_of_atoms": 0.2, "formation_energy_eV_per_atom": -3.581, "structure_is_from": "the Materials Project"}], "energy_above_that_mixture_meV_per_atom": -25}, "measured": ["Measured at an unlisted temperature: a = 6.193 Å, b = 8.744 Å and c = 6.219 Å (Acta Crystallographica B 44, 575, 1988; COD 2107061). The relaxed volume is the same. In the measured cell, the relaxed fractional coordinates put every atom within 0.07 Å of its measured place.", "The measured enthalpy of formation is −3.443 eV per atom, a second-law value, by Knudsen-cell mass spectrometry, taken here to be of the form with space group Pnma (Nakajima et al., Journal of the Mass Spectrometry Society of Japan, 1999). A value from equilibria is for the temperatures at which they were measured, unless it has been carried over to 298 K.", "A measured enthalpy of formation is usually for about 298 K, and from the elements in their standard states. It includes zero-point motion and the heat that the compound and its elements take up from 0 K, which a calculated formation energy leaves out.", "Measured on BaPuO3 (perovskite type): density 8.385 g/cm³ (X-ray cell volume).", "Measured on BaPuO3 (cubic, Pm-3m): density 8.52 g/cm³.", "Measured: formation enthalpy -1661 kJ/mol (a second-law value, by Knudsen-cell mass spectrometry).", "Measured: volume 16.84 Å³/atom (diffraction)."], "notes_on_the_results": {"notes": ["Through its 9 O, Ba shares faces with 2 Pu, edges with 6 Ba and 6 Pu, and corners with 6 Ba. Through its 6 O, Pu shares faces with 2 Ba, edges with 6 Ba, and corners with 6 Pu (Pu–O–Pu 156 to 159°).", "Another structure of this formula, one built by analogy with a form of BaCeO₃, in space group Imma, is level with the crystal, and has nearly the same volume.", "The relaxed crystal is itself among the listed phases, one from the Materials Project, and the Materials Project or the COD lists a sample in its space group.", "The magnetic order is undecided, since the lowest states are too close to rank with confidence.", "The gap depends on the order: in r²SCAN and on the same k-points, another state, with opposed spins and no net moment, has a gap that is 0.06 eV wider.", "The band gap is direct, at Γ. Both edges of the gap belong to the majority spin. r²SCAN puts the filled 5f levels of plutonium too high and the empty ones too low, so the real gap may be much wider than r²SCAN's, as it was by 1.5 to 2 eV in our tests of three dioxides."]}, "run_times": {"relaxation_and_ground_state": ["r²SCAN single point, 10 runs (spin-polarised): from 73 s (20 atoms, 72 k-points, light settings) to 11 min (20 atoms, 36 k-points) on 4 vCPUs, summing to 43 min.", "r²SCAN single point, 7 runs (spin-polarised): from 18 s (40 atoms, 32 k-points, light settings) to 60 s (20 atoms, 144 k-points) on one H100 GPU, summing to 4.4 min.", "r²SCAN single point, 9 runs (spin-polarised): from 49 s to 3.9 min (both of those: 40 atoms, 32 k-points, light settings) on 16 vCPUs, summing to 20 min.", "r²SCAN relaxation, with its SCF unconverged, 3 runs (spin-polarised): from 59 s (20 atoms, 72 k-points) to 4.4 min (40 atoms, 72 k-points) on 16 vCPUs (AMD EPYC), summing to 7.3 min.", "r²SCAN relaxation, with its SCF unconverged (40 atoms, 36 k-points, spin-polarised): 25 s on one H100 GPU.", "r²SCAN relaxation, 3 runs (20 atoms, spin-polarised): from 2.4 min (120 k-points, 2 steps) to 10 min (72 k-points, 7 steps) on 16 vCPUs, summing to 20 min.", "r²SCAN relaxation (40 atoms, 32 k-points, spin-polarised, 12 steps): 40 min on 32 vCPUs (AMD EPYC).", "r²SCAN relaxation, 2 runs (40 atoms, spin-polarised): 2.8 min (72 k-points, 2 steps) and 8.0 min (36 k-points, 13 steps) on one H100 GPU.", "r²SCAN relaxation (20 atoms, 60 k-points, spin-polarised, 8 steps): 21 min on 4 vCPUs (Intel Xeon 6975P-C).", "r²SCAN single point, with its SCF unconverged (40 atoms, 32 k-points, spin-polarised, light settings): 11 min on 4 vCPUs (Intel Xeon 6975P-C).", "r²SCAN single point with band energies, 3 runs (20 atoms, spin-polarised): from 2.1 min (36 k-points, bands at 15 k-points) to 5.7 min (144 k-points, bands at 102 k-points) on 16 vCPUs, summing to 10 min.", "r²SCAN+SOC single point with band energies (20 atoms, 36 k-points, bands at 15 k-points): 16 s on one H100 GPU.", "Together these used 42 vCPU-hours and 16 min of an H100."]}}